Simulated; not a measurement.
{"film": "Rh", "face": "Rh(111)", "precursor": "Rh(CH2CHCH2)3", "co_reactants": ["CH3CH2I", "H2"], "about": "A calculated cycle of thermal atomic layer deposition (ALD), in growth on one face of the film itself, so it says nothing of nucleation on another material. Its values are calculated, and use a measurement only where they say so. The precursor and the process may never have been tried, and volatility wasn't calculated. * marks an adsorbed species, (g) a gas and (s) a solid. Formulas show which atoms are joined, and no multiple bonds.", "caveat": "In rev-vdW-DF2's tests of this slab with Cl, CO and an adatom, a finer k-mesh than the energies' moved an energy of adsorption by up to 0.01 eV (0.6%), a wider cell (where the site was the same) by 0.04 eV (2.1%), and more held layers by 0.06 eV (3.0%), where the percentages are of those energies' mean size. The clean slab has no moment in rev-vdW-DF2, but r²SCAN+rVV10 has a magnetic state that is 3 meV an atom lower, which isn't used.", "series": ["Thermal ALD on Rh(111) with CH3CH2I and then H2, in which the metal's precursor changes", "Thermal ALD on Rh(111) from Rh(CH2CHCH2)3, in which the co-reactant changes", "Thermal ALD from Rh(CH2CHCH2)3 and CH3CH2I and then H2, in which the film or its face changes"], "conditions": "Rh(CH2CHCH2)3 at 10 Pa for 2 s, then CH3CH2I at 100 Pa for 10 s, then H2 at 100 Pa for 10 s, each followed by 5 s in vacuum.", "method": {"slab": "The slab was cut from the crystal at rev-vdW-DF2's lattice (a = 3.811 Å), and is 6.6 Å thick, with its lowest 50% of atoms held.", "dft": "Plane-wave PAW DFT in our DFT code. Each adsorbed fragment and each step was calculated alone on a slab about 11 to 14 Å wide. Learned potentials proposed poses and paths, and rev-vdW-DF2 gave the structures and the adsorbates' harmonic vibrations. r²SCAN+rVV10, optB88-vdW and RPBE are single points on those. optB88-vdW is close kin to rev-vdW-DF2, so their agreement shows little. RPBE has no dispersion, and can leave a molecule unbound on those structures, which acts as a false barrier to its landing, so its kinetics means little for bulky precursors.", "network": "The steps were listed by rule: the loss of each ligand, the scissions of small fragments, chosen transfers of H and of ligands, and the ways to volatile products. A step outside that list may be faster. A metal complex or silane that any of our cycles doses is taken only in the pose in which it lands, even where a step makes it on the face. Some have a form that is lower by 0.2 to about 2 eV, so such a step can be far too slow. A larger ligand breaks down only by the one or two routes that a rough search with the learned potential PET-MAD found easiest, and takes H in one order. That choice matters: for one Ru precursor, adding other cycles' carbon fragments cut the growth 7 to 600 times, and the precursor's own deposition thousands of times.", "rates": "Harmonic transition-state theory, on the adsorbates' own modes less a saddle's lowest, with those under 50 cm⁻¹ raised to that, and ideal gases with their full entropy. There's no tunnelling, and equivalent paths count once. Diffusion and a molecule's landing in its adsorbed state are assumed to have no barrier. An atom joins or leaves a solid, with no barrier, as a bare adatom. On a flat face a lone one usually lies well above the solid, so the last ligand may leave more easily at a real step or island. A metal atom can also do so with one of the face's O, as at a kink, and in a further run with one halogen. Either can give etching, which may or may not be real. Where DFT's layers of a compound film's own elements, or of Al or Zn, gather into islands, atoms also pass straight between those and the solids, which can speed etching as well as growth, though a step's values are a lone adatom's. Other atoms first have to leave theirs.", "simulation": "Our own mean-field rate equations, with 15 sites a nm² and nothing fitted to measurements, ran from the clean face for up to 100 cycles. Residues can go on building up for thousands, so even a growth that isn't marked as still changing may later fall, or stop. By-products never return, one with a metal, Si or B but no C or H leaves no faster than its vapour pressure in that functional allows (where it isn't also a reactant, and the calculated solids and 100 Pa of O2 can make it up; RPBE's is often many powers of ten above the others', and can give false etching), and the face keeps its structure. In a cycle, residues stay on top and block the face, and a solid that their chemical potentials favour is only noted. The precursor was also run by itself, on the steps that all its cycles on this face share, and once more with its metal's carbides, nitrides, oxides and phosphides free to grow and one atomic layer of the film within reach. Any carbon of its own can also become graphite, with no barrier, in a third such run, and in no other. In those three its own O, and its N except on a nitride, are crowded as its other fragments are. No other solid has a surface of its own, so the model can miss the growth of an oxide that ends a real window. The cycles ended sooner only where they repeated exactly, or were very slow to integrate. Any others are marked as still changing if their deposit varied by over 5% plus 0.005 atoms a nm² in the last 30, unless they swing. A swing's mean can depend on the time steps. Bare foreign adatoms that are under 1e-20 a site name no solid, unless the face also holds islands of them, or bare carbon chains.", "crowding": "A fragment's binding weakens as in DFT's layers of it, or of one with the same two or more atoms other than H, and steeply beyond the densest, which a small cell can make too sharp for a large ligand. Any other, and NH3, is raised by the layer's spreading pressure times its van der Waals footprint, and if it's volatile by at most its binding. Any attraction in DFT's layers is left out, unless single atoms gather into islands. A gas with a calculated vapour pressure counts as volatile above 1e-4 Pa, a sharp switch that can itself start or stop the growth. Only this cycle's own layers lend their curves, so another cycle on this face may crowd the same fragment differently. A molecule that may lie on top of the layer takes almost no room, so one that evaporates slowly can pile up past a layer. A metal complex's saddle is raised as its reactants are, and any other by the mean of its two sides. There are no hydrogen bonds between unlike species, so NH3 and H2O are hindered too much. In 5678 of our rev-vdW-DF2 calculations of a fragment or a saddle in a layer of another, made after this rule was chosen, the mean rise was 0.52 eV, and 0.80 eV by this rule, whose mean error was 0.50 eV (77% of the rises' mean size). 40% of those layers were of O, CO, Cl or F, and 75% on pure metals. A full layer can jam, since a step's products need their whole size in it, which can give a false lack of growth. Growth can be very sensitive to those sizes: making one residue 7% smaller cut one cycle's a hundredfold, and giving fragments that differ only in H their own sizes, in place of one, moved some onsets by over 200 K, in several functionals alike. The model also assumes that H crowds only H, that bare metal atoms crowd only each other, that a co-reactant's own O, N, halogen, Si, B, Al or Zn species crowd only each other (but for O beside a halide or oxide precursor), and that all the rest crowd each other. In DFT's layers those groups do crowd each other. The assumption stands in for a real layer's defects and for reactions on top of it, so the groups' amounts can add up to more than a real face holds. One further run has a single group. Where a layer was calculated in two cells, and its lone fragment binds more strongly in the wider one than in the narrower, that gain is left out, as is any smaller repulsion."}, "checks_against_measurements": ["This model missed our pass mark against published processes (70% of each outcome right, and temperatures within 50 K, better than guessing their median and 75% in order). So did an earlier version, whose cases guided its changes. It ran at its own doses, on flat faces, and is fitted to no case, but wasn't built blind to any. Growth counted, self-limited or not, at any temperature that the paper tried, unless one foreign solid stayed favoured. The figures are rev-vdW-DF2's. Its new cases are too few for a pass. Of 6 processes that grew the metal, it grew it in 3, but all of those are just old cases with one more dose. In 6 that grew an oxide or a nitride, it grew no metal, but nothing else either. For 7 precursors, its temperatures of decomposition were a mean 219 K from the published ones (42% of the absolute temperature; +162 K with its sign), or 120 K (23%; +40 K) if their carbon can become graphite, against 85 K for guessing their median. Many of the published ones are only upper bounds, and one is disputed. On the old cases, which are no test of the changes, it grew the metal in 19 of the 24 that did (RPBE in 4, and rev-vdW-DF2 in 2 if every adsorbate crowds every other), and wrongly in 3 of the 11 that didn't. It was off by 78 K (16%; +58 K) in 18 lowest reported temperatures of growth, against 47 K for guessing, and by 267 K (50%; +255 K) in 8 of decomposition, or 126 K (24%; +37 K) with graphite, against 86 K. Temperatures outside 50 to 650 °C count as those ends, and without graphite 9 of the 15 precursors didn't decompose below 650 °C. Most of the processes that grew the metal burn the ligands of Ru, Rh or Ir, and none confirms the model's growth from a chloride, or of a silicide or an aluminide.", "Against the tabulated enthalpies of 26 whole reactions of 12 precursors (halides, carbonyls and RuO₄), for each molecule of precursor, the mean absolute error was 1.57 eV (47% of the mean size) in rev-vdW-DF2, 1.59 (47%) in r²SCAN+rVV10, 1.94 (57%) in optB88-vdW and 1.76 (52%) in RPBE. Every one was too far uphill in every method, so the methods' spread doesn't show this error. VASP repeated three of them in all but RPBE, and was a further 0.05 to 0.36 eV uphill (2% to 13% of the error). In rev-vdW-DF2, 93 differences between them of over 0.3 eV (5.1 on average) were 15% off, and 95% had the right sign. So rev-vdW-DF2 missed our pass mark (0.5 eV and 15%). For 3 that burn two precursors' ligands, the mean absolute error was 5.53 eV (8.9% of the mean size) in rev-vdW-DF2, 4.46 (7.1%) in r²SCAN+rVV10, 5.67 (9.1%) in optB88-vdW and 4.88 (7.8%) in RPBE. So rev-vdW-DF2 missed our pass mark (the same).", "Against 15 barriers of small molecules on Ru, Rh, Ir and NiAl, derived from measurements (three are those of functionals that match molecular beams, one of them RPBE), the mean absolute error was 0.41 eV (46% of the mean size) in rev-vdW-DF2, 0.50 (55%) in r²SCAN+rVV10, 0.35 (39%) in optB88-vdW and 0.16 (18%) in RPBE. On average rev-vdW-DF2 put the 7 from the gas 0.56 eV (77%) too low, the 5 splittings on the surface 0.29 eV (31%) too low and the 3 recombinations 0.28 eV (22%) too high. In rev-vdW-DF2, 29 differences between them of over 0.2 eV (0.87 on average) were 58% off, and 86% had the right sign. So rev-vdW-DF2 missed our pass mark (0.2 eV and 25%, with differences under 50% off and 85% right in sign). RPBE met it. Trends between faces are barely tested. No measured case had a halogen, a precursor or a large ligand, or was on Mo or a silicide.", "Against 9 binding energies of H, O and small molecules on Ru, Rh and Ir, derived from measurements, the mean absolute error was 0.33 eV (29% of the mean size) in rev-vdW-DF2, 0.49 (43%) in r²SCAN+rVV10, 0.33 (29%) in optB88-vdW and 0.29 (25%) in RPBE. In rev-vdW-DF2, all of them were too strong. RPBE's error is mostly that of NH₃ and two alkanes, which it binds too weakly or not at all. In rev-vdW-DF2, 7 differences between them of over 0.2 eV (0.61 on average) were 25% off, and 100% had the right sign. So rev-vdW-DF2 missed our pass mark (0.2 eV and 25%, with differences under 50% off and 85% right in sign). Trends between faces are barely tested. No measured case had a halogen, a precursor or a large ligand, or was on Mo or a compound."], "this_network": {"fragments": 43, "steps": {"with a saddle": 53, "with no saddle on their lowest proposed path": 1, "with an estimated top": 3, "dropped, since a fragment of theirs falls apart by itself": 3}, "layers": 8}, "how_steps_are_given": "Each functional's list is the reaction energy and the barrier (electronic, in eV), and log10 of the rate constant per second at 200, 300 and 400 °C. All are for the bare face, and count from reactants that lie apart, so crowding changes them. A rate is the constant times each reactant's coverage, and a landing's is for one site at its dose's pressure. The bonds and the prefactor are rev-vdW-DF2's, and the prefactor goes with the electronic barrier at 300 °C. The lists of fastest steps rank only scissions, chosen transfers and desorption, and not additions or most other reverse steps, which may be faster.", "cycle": {"simulation": "rev-vdW-DF2's at 250 °C", "outcome": "self-limited growth", "its last cycle's balance for each Rh atom, to two figures, without traces but with side reactions, which an endless supply of gas can make huge": "Rh(CH2CHCH2)3(g) + 0.23 CH3CH2I(g) + 7.1 H2(g) → Rh(s) + 1.1 CH3CHCH2(g) + 0.24 C2H4(g) + 5.7 CH4(g) + 0.23 HI(g)", "route": "One closed route along that cycle's net flows, for one unit of Rh. Others run beside it, so its net reaction needn't be the balance. On balance this route takes up no CH3CH2I.", "net": {"reaction": "Rh(CH2CHCH2)3(g) + 21/2 H2(g) → Rh(s) + 9 CH4(g)", "electronic energy, and free energy at 200, 300 and 400 °C with each gas at 1 bar, in eV": {"rev-vdW-DF2": [-10.44, -7.94, -7.73, -7.49], "r²SCAN+rVV10": [-11.49, -8.99, -8.79, -8.54], "optB88-vdW": [-10.36, -7.87, -7.66, -7.41], "RPBE": [-11.5, -9.0, -8.79, -8.55]}, "agreement": "The functionals agree on the sign at 300 °C, where they differ by up to 1.13 eV, or 14% of its mean size.", "by_other_methods": {"about": "Enthalpy at 298 K, partly from measurement. The gases and the solid's free atoms are in each method, in Gaussians, with rev-vdW-DF2's vibrations. The atoms condense by their elements' measured enthalpies of sublimation (CRC Handbook, 2000), and a compound forms from its elements in rev-vdW-DF2. It has no spin–orbit coupling, whose lowering of a heavy atom would put deposition further downhill. No rate or simulation uses it. Against the tabulated enthalpies of 12 reductions of gaseous halides and oxides by H₂, the mean absolute error was 0.46 eV (20% of the mean size) in ωB97M-V, 0.55 (23%) in ωB97M(2) and 0.35 (15%) in CCSD(T). So ωB97M-V missed our pass mark (0.5 eV and 15%). On the 26 reactions by which the slabs' methods were checked, the mean absolute error was 0.72 eV (21% of the mean size) in ωB97M-V, 0.85 (25%) in ωB97M(2) and 0.32 (9.4%) in CCSD(T). On the 3 that burn ligands, the mean absolute error was 1.68 eV (2.7% of the mean size) in ωB97M-V, 1.68 (2.7%) in ωB97M(2) and 0.32 (2.1%) in CCSD(T) (on the 1 that gave a value). No scored case had Rh or Ir.", "enthalpy_at_25_°C_eV": {"CCSD(T)": -9.6, "ωB97M-V": -10.42, "ωB97M(2)": -9.68}}}, "doses": [{"dose": "Rh(CH2CHCH2)3", "sum": "Rh(CH2CHCH2)3(g) → Rh(s) + 3 CCHC* + 6 H2(g)", "steps": [{"step": "Rh(CH2CHCH2)3(g) → Rh(CH2CHCH2)3*", "rev-vdW-DF2": [-2.86, 0.0, 3.7, 3.7, 3.7], "r²SCAN+rVV10": [-3.39, 0.0, 3.7, 3.7, 3.7], "optB88-vdW": [-2.84, 0.0, 3.7, 3.7, 3.7], "RPBE": [-0.22, 0.0, 0.7, 0.2, -0.1]}, {"step": "Rh(CH2CHCH2)3* → Rh(CH2CHCH2)2* + CH2CHCH2*", "rev-vdW-DF2": [-0.93, 0.0, 13.0, 13.1, 13.1], "r²SCAN+rVV10": [-1.04, 0.0, 13.0, 13.1, 13.1], "optB88-vdW": [-0.96, 0.02, 13.0, 13.1, 13.1], "RPBE": [-1.23, 0.0, 13.0, 13.1, 13.1], "bonds_at_the_saddle": "Rh–C 2.63 Å", "log10_prefactor": 13.1}, {"step": "Rh(CH2CHCH2)2* → Rh(CH2CHCH2)(CH2CHCH)* + H*", "rev-vdW-DF2": [-0.5, 0.34, 9.9, 10.4, 10.7], "r²SCAN+rVV10": [-0.62, 0.27, 10.7, 11.0, 11.3], "optB88-vdW": [-0.41, 0.45, 8.8, 9.4, 9.9], "RPBE": [-0.34, 0.49, 8.4, 9.1, 9.6], "bonds_at_the_saddle": "C–H 1.39 Å", "log10_prefactor": 13.4}, {"step": "Rh(CH2CHCH2)(CH2CHCH)* → Rh(CH2CHCH2)* + CH2CHCH*", "rev-vdW-DF2": [0.38, 0.4, 9.1, 9.8, 10.4], "r²SCAN+rVV10": [0.45, 0.46, 8.5, 9.4, 10.0], "optB88-vdW": [0.4, 0.43, 8.8, 9.6, 10.2], "RPBE": [0.1, 0.2, 11.3, 11.6, 11.9], "bonds_at_the_saddle": "Rh–C 3.12 Å", "log10_prefactor": 13.4}, {"step": "Rh(CH2CHCH2)* → Rh* + CH2CHCH2*", "rev-vdW-DF2": [0.16, 0.38, 8.5, 9.1, 9.5], "r²SCAN+rVV10": [0.1, 0.34, 9.0, 9.5, 9.8], "optB88-vdW": [0.17, 0.41, 8.1, 8.8, 9.2], "RPBE": [0.56, 0.82, 3.8, 5.2, 6.2], "bonds_at_the_saddle": "Rh–C 2.18 Å", "log10_prefactor": 12.4}, {"step": "CH2CHCH2* → CH2CHCH* + H*", "times": "2", "rev-vdW-DF2": [0.06, 0.53, 8.2, 9.0, 9.5], "r²SCAN+rVV10": [0.0, 0.5, 8.6, 9.3, 9.8], "optB88-vdW": [0.17, 0.66, 6.9, 7.9, 8.6], "RPBE": [0.19, 0.68, 6.7, 7.7, 8.4], "bonds_at_the_saddle": "C–H 1.60 Å", "log10_prefactor": 13.7}, {"step": "CH2CHCH* → CH2CHC* + H*", "times": "3", "rev-vdW-DF2": [-0.22, 0.32, 10.7, 11.1, 11.4], "r²SCAN+rVV10": [-0.28, 0.3, 10.9, 11.3, 11.5], "optB88-vdW": [-0.15, 0.4, 9.9, 10.4, 10.8], "RPBE": [-0.17, 0.38, 10.1, 10.6, 11.0], "bonds_at_the_saddle": "C–H 1.57 Å", "log10_prefactor": 13.9}, {"step": "CH2CHC* → CHCHC* + H*", "times": "3", "rev-vdW-DF2": [0.02, 0.55, 8.4, 9.2, 9.8], "r²SCAN+rVV10": [-0.09, 0.49, 9.1, 9.8, 10.3], "optB88-vdW": [0.13, 0.66, 7.2, 8.2, 9.0], "RPBE": [0.15, 0.68, 7.0, 8.1, 8.9], "bonds_at_the_saddle": "C–H 1.58 Å", "log10_prefactor": 14.1}, {"step": "CHCHC* → CCHC* + H*", "times": "3", "rev-vdW-DF2": [0.23, 0.75, 6.4, 7.6, 8.4], "r²SCAN+rVV10": [0.19, 0.75, 6.4, 7.6, 8.4], "optB88-vdW": [0.32, 0.84, 5.5, 6.8, 7.8], "RPBE": [0.29, 0.81, 5.8, 7.1, 8.0], "bonds_at_the_saddle": "C–H 1.63 Å", "log10_prefactor": 14.2}, {"step": "2 H* → H2*, with no saddle by assumption", "times": "6", "note": "Many starts of H2* fell apart as they relaxed on the learned potential PET-MAD, so the simulation lets it split and rejoin with no saddle, beside any path that has one. DFT didn't test that.", "reaction_energy_eV": {"rev-vdW-DF2": 0.57, "r²SCAN+rVV10": 0.62, "optB88-vdW": 0.53, "RPBE": 0.53}}, {"step": "H2* → H2(g)", "times": "6", "rev-vdW-DF2": [0.47, 0.47, 9.4, 10.2, 10.7], "r²SCAN+rVV10": [0.65, 0.65, 7.4, 8.6, 9.3], "optB88-vdW": [0.39, 0.39, 10.3, 10.9, 11.3], "RPBE": [0.22, 0.22, 12.0, 12.3, 12.6], "log10_prefactor": 14.3}, {"step": "Rh* → Rh(s)", "reaction_energy_eV": {"rev-vdW-DF2": -1.55, "r²SCAN+rVV10": -1.62, "optB88-vdW": -1.47, "RPBE": -1.36}}]}, {"dose": "H2", "sum": "3 CCHC* + 33/2 H2(g) → 9 CH4(g)", "steps": [{"step": "H2(g) → H2*", "times": "33/2", "rev-vdW-DF2": [-0.47, 0.0, 5.8, 5.7, 5.7], "r²SCAN+rVV10": [-0.65, 0.0, 5.8, 5.7, 5.7], "optB88-vdW": [-0.39, 0.0, 5.8, 5.7, 5.7], "RPBE": [-0.22, 0.0, 5.8, 5.7, 5.7]}, {"step": "H2* → 2 H*", "times": "33/2", "rev-vdW-DF2": [-0.57, 0.02, 13.0, 13.1, 13.1], "r²SCAN+rVV10": [-0.62, 0.01, 13.0, 13.1, 13.1], "optB88-vdW": [-0.53, 0.04, 13.0, 13.1, 13.1], "RPBE": [-0.53, 0.03, 13.0, 13.1, 13.1], "bonds_at_the_saddle": "H–H 1.17 Å", "log10_prefactor": 13.3}, {"step": "CCHC* + H* → CHCHC*", "times": "3", "rev-vdW-DF2": [-0.23, 0.52, 7.6, 8.6, 9.3], "r²SCAN+rVV10": [-0.19, 0.57, 7.2, 8.2, 9.0], "optB88-vdW": [-0.32, 0.52, 7.6, 8.6, 9.3], "RPBE": [-0.29, 0.52, 7.6, 8.6, 9.3], "bonds_at_the_saddle": "C–H 1.63 Å", "log10_prefactor": 13.2}, {"step": "CHCHC* → CHC* + CH*", "times": "3", "rev-vdW-DF2": [-0.07, 1.14, 2.0, 4.1, 5.5], "r²SCAN+rVV10": [-0.16, 1.19, 1.5, 3.6, 5.1], "optB88-vdW": [0.0, 1.17, 1.7, 3.8, 5.2], "RPBE": [-0.01, 1.18, 1.6, 3.7, 5.2], "bonds_at_the_saddle": "C–C 2.00 Å", "log10_prefactor": 14.1}, {"step": "CHC* + H* → C2H2*", "times": "3", "rev-vdW-DF2": [-0.27, 0.7, 6.0, 7.3, 8.3], "r²SCAN+rVV10": [-0.17, 0.75, 5.4, 6.8, 7.8], "optB88-vdW": [-0.4, 0.7, 6.0, 7.3, 8.3], "RPBE": [-0.39, 0.7, 6.0, 7.3, 8.2], "bonds_at_the_saddle": "C–H 1.61 Å", "log10_prefactor": 13.5}, {"step": "C2H2* → 2 CH*", "times": "3", "rev-vdW-DF2": [-0.46, 0.68, 6.0, 7.1, 8.0], "r²SCAN+rVV10": [-0.57, 0.65, 6.3, 7.4, 8.2], "optB88-vdW": [-0.4, 0.73, 5.4, 6.7, 7.6], "RPBE": [-0.4, 0.72, 5.5, 6.8, 7.7], "bonds_at_the_saddle": "C–C 2.31 Å", "log10_prefactor": 13.1}, {"step": "CH* + H* → CH2*", "times": "9", "rev-vdW-DF2": [0.59, 0.64, 6.3, 7.5, 8.4], "r²SCAN+rVV10": [0.65, 0.69, 5.7, 7.1, 8.0], "optB88-vdW": [0.56, 0.64, 6.3, 7.6, 8.4], "RPBE": [0.55, 0.62, 6.6, 7.8, 8.6], "bonds_at_the_saddle": "C–H 1.44 Å", "log10_prefactor": 13.2}, {"step": "CH2* + H* → CH3*", "times": "9", "rev-vdW-DF2": [0.18, 0.59, 6.7, 7.9, 8.7], "r²SCAN+rVV10": [0.23, 0.64, 6.1, 7.4, 8.3], "optB88-vdW": [0.12, 0.58, 6.8, 7.9, 8.8], "RPBE": [0.14, 0.58, 6.8, 7.9, 8.8], "bonds_at_the_saddle": "C–H 1.58 Å", "log10_prefactor": 13.1}, {"step": "CH3* + H* → CH4*", "times": "9", "rev-vdW-DF2": [0.05, 0.67, 6.7, 8.0, 9.0], "r²SCAN+rVV10": [0.22, 0.79, 5.3, 6.9, 8.1], "optB88-vdW": [-0.15, 0.57, 7.7, 8.9, 9.8], "RPBE": [-0.47, 0.44, 9.0, 10.0, 10.7], "bonds_at_the_saddle": "C–H 1.55 Å", "log10_prefactor": 13.9}, {"step": "CH4* → CH4(g)", "times": "9", "rev-vdW-DF2": [0.14, 0.14, 11.2, 11.3, 11.3], "r²SCAN+rVV10": [0.21, 0.21, 10.6, 10.8, 10.9], "optB88-vdW": [0.19, 0.19, 10.8, 10.9, 11.0], "RPBE": [-0.11, 0.0, 13.0, 13.1, 13.1], "log10_prefactor": 12.6}]}]}, "competing_reactions": {"fastest_steps_of_each_reactant_and_ligand": {"Rh(CH2CHCH2)3*": [{"step": "Rh(CH2CHCH2)3* → Rh(CH2CHCH2)2* + CH2CHCH2*", "values": "as above"}, {"step": "Rh(CH2CHCH2)3* → Rh(CH2CHCH2)2(CH2CHCH)* + H*", "rev-vdW-DF2": [-0.78, 0.2, 11.9, 12.2, 12.3], "r²SCAN+rVV10": [-0.87, 0.2, 11.9, 12.1, 12.3], "optB88-vdW": [-0.7, 0.23, 11.5, 11.8, 12.0], "RPBE": [-0.73, 0.22, 11.7, 12.0, 12.2], "bonds_at_the_saddle": "C–H 1.56 Å", "log10_prefactor": 13.9}, {"step": "Rh(CH2CHCH2)3* + H* → Rh(CH2CHCH2)2* + CH3CHCH2*", "note": "Its top isn't a converged saddle, but is held where a learned potential's was.", "rev-vdW-DF2": [-0.54, 0.28, 11.2, 11.8, 12.2], "r²SCAN+rVV10": [-0.57, 0.31, 10.8, 11.5, 12.0], "optB88-vdW": [-0.65, 0.24, 11.6, 12.2, 12.6], "RPBE": [-1.05, 0.05, 13.0, 13.1, 13.1], "log10_prefactor": 14.3}, {"step": "Rh(CH2CHCH2)3* → Rh(CH2CHCH2)3(g)", "rev-vdW-DF2": [2.86, 2.86, -12.1, -6.6, -2.8], "r²SCAN+rVV10": [3.39, 3.39, -17.6, -11.2, -6.8], "optB88-vdW": [2.84, 2.84, -11.9, -6.5, -2.7], "RPBE": [0.22, 0.22, 13.0, 13.1, 13.1], "log10_prefactor": 18.5}], "CH3CH2I*": [{"step": "CH3CH2I* → C2H4* + H* + I*", "note": "In DFT further bonds parted beyond its top. No minimum was found for CH2CH2I*, whose pieces stand for it.", "rev-vdW-DF2": [-1.58, 0.19, 11.8, 12.0, 12.2], "r²SCAN+rVV10": [-1.86, 0.21, 11.7, 11.9, 12.0], "optB88-vdW": [-1.49, 0.2, 11.7, 11.9, 12.1], "RPBE": [-1.22, 0.26, 11.1, 11.4, 11.6], "bonds_at_the_saddle": "C–H 1.20 Å", "log10_prefactor": 13.7}, {"step": "CH3CH2I* → C2H5* + I*", "rev-vdW-DF2": [-1.21, 0.39, 9.6, 10.2, 10.7], "r²SCAN+rVV10": [-1.4, 0.39, 9.6, 10.2, 10.7], "optB88-vdW": [-1.21, 0.4, 9.5, 10.1, 10.6], "RPBE": [-1.01, 0.54, 8.0, 8.9, 9.5], "bonds_at_the_saddle": "C–I 2.73 Å", "log10_prefactor": 13.6}, {"step": "CH3CH2I* → CH3CH2I(g)", "rev-vdW-DF2": [1.34, 1.34, 2.5, 4.8, 6.5], "r²SCAN+rVV10": [1.57, 1.57, 0.1, 2.8, 4.7], "optB88-vdW": [1.32, 1.32, 2.7, 5.0, 6.6], "RPBE": [0.32, 0.32, 13.0, 13.1, 13.1], "log10_prefactor": 16.6}], "H2*": [{"step": "H2* → 2 H*", "values": "as above"}, {"step": "H2* → H2(g)", "values": "as above"}], "CH2CHCH2*": [{"step": "CH2CHCH2* → CH2CHCH* + H*", "values": "as above"}]}, "the_precursor_alone": {"about": "One dose and purge of the precursor on the clean face at 400 °C, in rev-vdW-DF2's simulation.", "gases_given_off_less_taken_up_per_nm2": {"H2(g)": 9.4, "C2H2(g)": 1.9, "Rh(CH2CHCH2)3(g)": -1.7}, "left_on_each_nm2": {"CCHC*": 3.6, "C2*": 0.53, "C*": 0.11}, "one_of_its_routes": "Rh(CH2CHCH2)3(g) → Rh(s) + 3 CCHC* + 6 H2(g)", "steps": [{"step": "Rh(CH2CHCH2)3(g) → Rh(CH2CHCH2)3*", "values": "as above"}, {"step": "Rh(CH2CHCH2)3* → Rh(CH2CHCH2)2* + CH2CHCH2*", "values": "as above"}, {"step": "Rh(CH2CHCH2)2* → Rh(CH2CHCH2)(CH2CHCH)* + H*", "values": "as above"}, {"step": "Rh(CH2CHCH2)(CH2CHCH)* → Rh(CH2CHCH2)* + CH2CHCH*", "values": "as above"}, {"step": "Rh(CH2CHCH2)* → Rh* + CH2CHCH2*", "values": "as above"}, {"step": "CH2CHCH2* → CH2CHCH* + H*", "times": "2", "values": "as above"}, {"step": "CH2CHCH* → CH2CHC* + H*", "times": "3", "values": "as above"}, {"step": "CH2CHC* → CHCHC* + H*", "times": "3", "values": "as above"}, {"step": "CHCHC* → CCHC* + H*", "times": "3", "values": "as above"}, {"step": "2 H* → H2*, with no saddle by assumption", "times": "6", "values": "as above"}, {"step": "H2* → H2(g)", "times": "6", "values": "as above"}, {"step": "Rh* → Rh(s)", "values": "as above"}]}, "by_thermodynamics": {"about": "Each reactant's most favourable overall reaction by itself or with the film, whatever its rate, among the calculated solids and this network's gases, by rev-vdW-DF2's free energy at 300 °C.", "Rh(CH2CHCH2)3": {"reaction": "Rh(CH2CHCH2)3(g) → Rh(s) + 21/4 C(s) + 15/4 CH4(g)", "electronic energy, and free energy at 200, 300 and 400 °C with each gas at 1 bar, in eV": {"rev-vdW-DF2": [-5.27, -6.95, -7.27, -7.58], "r²SCAN+rVV10": [-5.4, -7.09, -7.41, -7.71], "optB88-vdW": [-5.31, -6.99, -7.31, -7.62], "RPBE": [-4.77, -6.46, -6.78, -7.08]}, "agreement": "The functionals agree on the sign at 300 °C, where they differ by up to 0.63 eV, or 9% of its mean size."}, "CH3CH2I": {"reaction": "1/3 Rh(s) + CH3CH2I(g) → 1/3 RhI3(s) + 3/4 C(s) + 5/4 CH4(g)", "electronic energy, and free energy at 200, 300 and 400 °C with each gas at 1 bar, in eV": {"rev-vdW-DF2": [-1.23, -1.23, -1.22, -1.21], "r²SCAN+rVV10": [-1.34, -1.34, -1.33, -1.33], "optB88-vdW": [-1.33, -1.33, -1.32, -1.32], "RPBE": [-0.8, -0.8, -0.79, -0.78]}, "agreement": "The functionals agree on the sign at 300 °C, where they differ by up to 0.54 eV, or 46% of its mean size."}, "H2": "none"}, "decomposition_in_the_gas": {"method": "Single points in Gaussian bases in our DFT code, on PBE0-D3(BJ) structures, for the single steps that a search with the learned potential OrbMol-v2 found likeliest. Saddles have transition-state theory's rates, and bonds that break without one a ceiling, from rejoining at every collision. The rates are for 10 Pa of the vapour in 100 Pa of N2, and are forward ones alone, so less is lost where the products rejoin. Surfaces, chains and routes of several steps aren't counted, and can be far faster. Against 5 measured rates of silanes' and aluminium alkyls' eliminations at high pressure, the rates were off by a mean factor of 18.1 in ωB97M-V, 19.8 in PBE0-D3(BJ) and 86.0 in r²SCAN-D4. As free-energy barriers, in ωB97M-V, 8 differences between them of over 0.2 eV (0.68 on average) were 29% off, and 100% had the right sign. So ωB97M-V missed our pass mark (tenfold, with differences under 50% off and 85% right in sign). No transition metal's rate was checked, nor the slowing at low pressure. These rates aren't in the simulation.", "Rh(CH2CHCH2)3": {"fastest_at_400_°C": "Rh(CH2CHCH2)3 → Rh(CH2CHCH2)2 + CH2CHCH2", "doubts": ["Some of these results are doubtful; see the notes after them."], "log10 of a ceiling on the calculated channels' forward rate per second at 200, 300 and 400 °C": {"ωB97M-V": [-1.8, 1.6, 3.9], "PBE0-D3(BJ)": [-2.3, 1.6, 4.2], "r²SCAN-D4": [-3.0, 1.0, 3.7], "ωB97M(2)": [-7.4, -2.7, 0.6], "CCSD(T)": [-5.3, -1.0, 2.1]}, "notes_on_the_results": {"doubts": ["The total lacks Rh(CH2CHCH2)3 → RhH(CH2CHCH2)2 + CH2CCH2, which has no rate but may be faster.", "ωB97M-V's energy of Rh(CH2CHCH2)3 → Rh(CH2CHCH2)2 + CH2CHCH2 is 34 kJ/mol below CCSD(T)'s 261 (both electronic), so the main value is unsure.", "The energy of Rh(CH2CHCH2)3 → Rh(CH2CHCH2)2 + CH2CHCH2 by ωB97M(2) lies 51 kJ/mol outside the other functionals' 221 to 227 (all electronic). Either side may be wrong."]}}, "CH3CH2I": {"fastest_at_400_°C": "CH3CH2I → C2H5 + I", "log10 of a ceiling on the calculated channels' forward rate per second at 200, 300 and 400 °C": {"ωB97M-V": [-9.1, -5.1, -2.4], "PBE0-D3(BJ)": [-9.4, -5.3, -2.5], "r²SCAN-D4": [-8.0, -4.2, -1.5], "ωB97M(2)": [-10.2, -6.0, -3.1], "CCSD(T)": [-10.0, -5.8, -3.0]}}, "H2": {"fastest_at_400_°C": "H2 → 2 H", "log10 of a ceiling on the calculated channels' forward rate per second at 200, 300 and 400 °C": {"ωB97M-V": [-39.8, -31.6, -25.8], "PBE0-D3(BJ)": [-38.0, -30.1, -24.5], "r²SCAN-D4": [-39.4, -31.3, -25.6], "ωB97M(2)": [-39.8, -31.6, -25.8], "CCSD(T)": [-40.2, -31.9, -26.1]}}}}, "simulated_growth": {"about": "Simulated every 25 °C. Growth is the metal's atoms a nm² in the last cycle, and counts from 0.15. It's unlimited, as in chemical vapour deposition, if it's over 30 or if a dose of the precursor by itself still deposits over a quarter as much after 200 to 1,900 s of it, on the shared steps, which lack any traps or routes that this cycle's add. That deposit may then still be changing, by tenfold or more. What one reactant deposits otherwise is named at about that share, and etching is a net loss of the metal. Such rates assume an endless supply of gas. Self-limited growth needn't be saturated, since the cycle may clear the residues that stop a reactant by itself. A window is where growth is self-limited, the metal's share of the deposit is within 9 at.% of the film's, the precursor doesn't go on depositing with its residues, and no foreign solid is named. One is named only if it's favoured at the end of every dose (in unlimited growth, of the precursor's), among the elements and the incomplete set of compounds, nearly all binary, that were calculated. The face also has to hold over one atom a nm² of each of its foreign elements, even if only in whole ligands, so a solid may be favoured within a window too. Of several, the one that gains most for each of its atoms is named, though another may be more stable. Wherever growth passed those tests as self-limited, up to five cycles were also run with the precursor's dose 100 times as long, and likewise with that of any co-reactant with Al or Zn. The precursor's part of a deposit is its metal, and that co-reactant's is all the rest. Unless that part was then under 4.5 atoms a nm², or under 7.5 times the usual growth, whole runs followed with the dose 10 and 100 times as long, and one that swings gives its mean. A rise from one length to the next is steep if each usual dose's length adds over 0.15 atoms a nm², and over a quarter of the usual growth. Growth doesn't count as self-limited where that part passes 45 atoms a nm² (80 for the precursor on a metal, with a co-reactant of Si or B, or with one of Al or Zn where the precursor alone deposits under 0.15) with or after a steep rise, even if it then levels off. Where the hundredfold dose gave under 45, but over 13.5 and over 22.5 times the usual growth, a dose 1,000 times as long was run too, which counts only if its own rise is steep. All those runs start from the clean face, which a longer dose can poison sooner, so a rise can be missed. The amounts are given up to 400 °C, and not for the further runs. All four functionals put every checked deposition from a halide, a carbonyl or RuO4 too far uphill, by about half of its enthalpy's mean size, so a lack of growth, or etching, may be false even where they agree.", "doubt": "As the precursor lands, a ligand already lets go of much of its hold on the metal, so its binding includes that, and its first barriers aren't those of the whole molecule. Whether a search finds such a form is partly chance, and can make similar precursors' binding differ by over 2 eV. The precursor's carbon has no sink in the model's main runs, so any that stays shuts the face, and limits the growth by assumption. A lack of deposition by the precursor alone, or a window's upper end, is therefore no sign that it's stable. In the other limit, if its carbon can also become graphite with no barrier, which may be too easy, the precursor alone first goes on depositing at 175 °C in rev-vdW-DF2. Only bare C atoms and chains become graphite, so any other fragments can jam the face, and delay that by over 100 K.", "rev-vdW-DF2": {"outcomes": {"50 to 100 °C": "self-limited growth", "125 to 150 °C": "self-limited growth, with solid C favoured", "175 to 400 °C": "self-limited growth", "425 to 650 °C": "unlimited growth, with solid C favoured"}, "°C": [100, 150, 200, 250, 300, 350, 400], "Rh in a cycle": [0.58, 1.1, 1.2, 1.3, 1.3, 1.4, 1.7], "Rh from the precursor alone, with no sink for its carbon": [0, 0, 0, 0, 0.0053, 0.045, 0.34], "Rh from the precursor alone, if its residues can form solids, and its carbon graphite, with no barrier": [0, 0, 1.4, 2.3, 20, 260, 140000], "atoms a nm² in a cycle with longer doses of Rh(CH2CHCH2)3": {"375 °C": {"times as long": [1, 10, 100], "Rh": [1.5, 2.9, 17]}, "400 °C": {"times as long": [1, 10, 100, 1000], "Rh": [1.7, 5.2, 40, 390]}}, "C left in broken ligands by its first dose": [12, 12, 12, 12, 12, 12, 12]}, "r²SCAN+rVV10": {"outcomes": {"50 to 425 °C": "self-limited growth", "450 to 650 °C": "unlimited growth, with solid C favoured"}, "°C": [100, 150, 200, 250, 300, 350, 400], "Rh in a cycle": [0.52, 1.1, 1.3, 1.3, 1.4, 1.4, 1.5], "Rh from the precursor alone, with no sink for its carbon": [0, 0, 0, 0, 0, 0.01, 0.074], "Rh from the precursor alone, if its residues can form solids, and its carbon graphite, with no barrier": [0, 0, 1.4, 1.6, 7.0, 75, 140000], "C left in broken ligands by its first dose": [12, 12, 12, 12, 12, 12, 12]}, "optB88-vdW": {"outcomes": {"50 to 100 °C": "self-limited growth", "125 to 150 °C": "self-limited growth, with solid C favoured", "175 to 300 °C": "self-limited growth", "325 to 650 °C": "unlimited growth, with solid C favoured"}, "°C": [100, 150, 200, 250, 300, 350, 400], "Rh in a cycle": [0.62, 1.2, 1.3, 1.4, 1.8, 4.1, 7.0], "Rh from the precursor alone, with no sink for its carbon": [0, 0, 0, 0.029, 0.4, 2.7, 5.5], "Rh from the precursor alone, if its residues can form solids, and its carbon graphite, with no barrier": [0, 0.0058, 1.4, 3.6, 43, 470, 140000], "atoms a nm² in a cycle with longer doses of Rh(CH2CHCH2)3": {"275 °C": {"times as long": [1, 10, 100], "Rh": [1.5, 2.6, 14]}, "300 °C": {"times as long": [1, 10, 100, 1000], "Rh": [1.8, 5.4, 42, 410]}}, "C left in broken ligands by its first dose": [12, 12, 12, 12, 12, 12, 12]}, "RPBE": {"outcomes": {"50 to 75 °C": "self-limited growth", "100 to 425 °C": "self-limited growth, with solid C favoured", "450 to 650 °C": "self-limited growth"}, "°C": [100, 150, 200, 250, 300, 350, 400], "Rh in a cycle": [0.71, 0.4, 0.31, 0.28, 0.28, 0.29, 0.3], "Rh from the precursor alone, with no sink for its carbon": [0, 0, 0, 0, 0, 0.011, 0.046], "Rh from the precursor alone, if its residues can form solids, and its carbon graphite, with no barrier": [0, 1.1, 20, 34, 22, 16, 11], "atoms a nm² in a cycle with longer doses of Rh(CH2CHCH2)3": {"400 °C": {"times as long": [1, 10, 100], "Rh": [0.3, 0.97, 4.9]}}, "C left in broken ligands by its first dose": [9.2, 7.8, 5.4, 4.3, 4.0, 3.9, 3.8]}, "rev-vdW-DF2, if every adsorbate crowds every other": {"50 to 425 °C": "self-limited growth", "450 °C": "growth; the deposit rises steeply with a longer dose of Rh(CH2CHCH2)3, to several layers", "475 to 650 °C": "unlimited growth, with solid C favoured"}, "rev-vdW-DF2, if a metal atom can join or leave the film with one halogen, as at a kink": {"50 to 100 °C": "self-limited growth", "125 to 150 °C": "self-limited growth, with solid C favoured", "175 to 400 °C": "self-limited growth", "425 to 650 °C": "unlimited growth, with solid C favoured"}}, "one_simulated_cycle": {"about": "Cycle 3 of rev-vdW-DF2's simulation at 250 °C, on each nm². Only the largest amounts are given.", "doses": [{"dose": "Rh(CH2CHCH2)3", "gases_given_off_less_taken_up": {"H2(g)": 7.7, "Rh(CH2CHCH2)3(g)": -1.3, "C2H2(g)": 0.018}, "left_after_its_purge": {"I*": 4.8, "CCHC*": 4.0}}, {"dose": "CH3CH2I", "gases_given_off_less_taken_up": {"CH3CH2I(g)": -0.3, "C2H4(g)": 0.3, "H2(g)": 0.14, "C2H2(g)": 0.0082}, "left_after_its_purge": {"I*": 5.1, "CCHC*": 4.0}}, {"dose": "H2", "gases_given_off_less_taken_up": {"H2(g)": -17, "CH4(g)": 7.3, "CH3CHCH2(g)": 1.4, "HI(g)": 0.3, "C2H4(g)": 0.013}, "left_after_its_purge": {"I*": 4.8, "C*": 0.35}}]}, "simulated_window_up_to_400_°C": {"rev-vdW-DF2": "50 to 100 and 175 to 400 °C", "r²SCAN+rVV10": "50 to 400 °C", "optB88-vdW": "50 to 100 and 175 to 300 °C", "RPBE": "50 to 75 °C", "agreement": "All have one, and share 50 to 75 °C.", "rev-vdW-DF2, if every adsorbate crowds every other": "50 to 400 °C", "rev-vdW-DF2, if a metal atom can join or leave the film with one halogen, as at a kink": "50 to 100 and 175 to 400 °C", "what the precursor's own deposition leaves of each window if its carbon can also become graphite with no barrier": {"rev-vdW-DF2": "50 to 100 °C", "r²SCAN+rVV10": "50 to 175 °C", "optB88-vdW": "50 to 100 °C", "RPBE": "50 to 75 °C"}, "caveat": "Within rev-vdW-DF2's window, a long dose of the precursor by itself favours solid C. It might go on decomposing on that solid, which the model can't show, so a real window may end far lower.", "solids_within_a_cycle": "At 250 °C rev-vdW-DF2 favours solid C after Rh(CH2CHCH2)3, by 1.16 eV an atom; and C after CH3CH2I, by 1.11 eV an atom. The model keeps such atoms on top, for another dose to remove, so a real film may be less pure, or that solid.", "self-limited growth, without the window's other conditions": {"rev-vdW-DF2": "50 to 400 °C", "r²SCAN+rVV10": "50 to 400 °C", "optB88-vdW": "50 to 300 °C", "RPBE": "50 to 400 °C"}}}